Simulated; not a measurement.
{"formula": "Nb6C5", "space_group": "C2/m", "property": "orbital make-up of the electronic states", "method": {"name": "r²SCAN, with Löwdin's projections of the states", "program": "our DFT code", "known_error": "In our tests on 61 crystals, our DFT code and VASP agreed within 0.05 eV on a centre and 1 point on a share nine times in ten, but another choice of orbitals often changes a share by 10 to 60% of itself, and typically moves a centre by 0.1 eV, or by 0.3 for an early metal's d and 0.7 for a metal's p."}, "notes": ["Our DFT code projects the states on free atoms' orbitals, made orthogonal by Löwdin's method, and our own script averages over energy, so counts and shares are approximate.", "A shell's centre is the mean energy of the middle 80% of its filled states, over all its element's atoms, and its marks are the means around their 10% and 90% points. Its count includes its share of the bonds, so a formally empty shell has one too.", "Energies are from the Fermi level, and states are counted down to −17 eV. A shell may have gaps between its marks, so its centre is a mean and needn't be a level. Weight in a distant band can pull a mark far out, and the centre too.", "Densities of states are of both spins, and are converged to about 5%, except beside narrow peaks and in dips. Those at the Fermi level are averaged over about 0.1 eV, so beside a steep edge they take in its tail.", "The rest of the states lies in shells that aren't named, such as most elements' outer s, or in no orbital, as between the atoms. Most metals' empty p shells aren't projected on, so their neighbours' counts and shares take in part of that weight."], "caution": "The crystal's structure or ground state is in some doubt; see the notes after the results.", "structure": {"cell": {"a": 5.489, "b": 9.495, "c": 5.479, "beta": 109.68}, "sites": [["Nb", "4i", 0.2358, 0, 0.7644], ["Nb", "8j", 0.2404, 0.1765, 0.2466], ["C", "2a", 0, 0, 0], ["C", "4g", 0, 0.3332, 0], ["C", "4h", 0, 0.1647, 0.5]], "relaxed_in": "r²SCAN", "starting_structure": "a measured one from the Crystallography Open Database"}, "values": {"filled_shells": {"Nb 4d": {"electrons_per_atom": 4.0, "centre_eV": null, "lower_mark_eV": null, "upper_mark_eV": -1.0}, "C 2p": {"electrons_per_atom": 3.2, "centre_eV": -4.74, "lower_mark_eV": -6.4, "upper_mark_eV": -2.9}}, "states_at_the_fermi_level_per_eV_per_atom": 0.36, "mean_states_per_eV_per_atom_in_ranges_from_the_fermi_level": {"−1.5 to 0 eV": 0.28, "−0.3 to 0 eV": 0.29, "0 to 0.3 eV": 0.4, "0 to 1.5 eV": 0.48}, "shares_at_the_fermi_level_percent": {"Nb 4d": 82, "C 2p": 14, "the rest": 4}, "states_at_the_fermi_level_per_eV_per_atom_of_its_element": {"Nb 4d": 0.55, "C 2p": 0.11}}, "ground_state": {"method": "r²SCAN", "program": "our DFT code", "energy_above_hull_meV_per_atom": 0, "magnetic_order": "none"}, "notes_on_the_results": {"notes": ["Part of Nb 4d lies far down, among the s bands, which pull its lower mark down to −9.5 eV, and can pull its centre too, which comes out at −4.08 eV, so neither is given as a value.", "Within 1.5 eV of the Fermi level the density of states, per eV and atom and averaged over about 0.1 eV, is highest (0.61) at +1.40 eV. Within 1.5 eV of the Fermi level it is lowest (0.13) at −0.70 eV.", "The remaining notes are on the crystal's structure and ground state.", "Learned potentials relaxed some other structures of this formula and put them higher, and DFT didn't calculate them, so one may still be lower."]}, "run_times": {"this_property": ["Our DFT code, r²SCAN single point with density of states (11 atoms, 448 k-points, 2,925-point k-mesh for the density of states): 26 s on 16 vCPUs (AMD EPYC)."]}}